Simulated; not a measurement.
{"formula": "Sc5Pd2Au", "space_group": "I4/mcm", "property": "magnetic ground state among collinear orders", "method": {"name": "r²SCAN", "program": "dft", "known_error": "On metals with no moment on V to Ni or in an f shell in our tests, it told rightly whether a magnet has a net moment or is an antiferromagnet in 4 of 7, gave moments to 7 of 18 that have no magnetic order, and made weak magnets' moments several times too large. Its competing phases and elements may have used any of our builds. Put on one zero, their energies agreed within 0.13 meV per atom in nine of ten, but about one magnetic run in fifty ended in another state."}, "notes": ["The moments are spins alone, and a site's is that within a sphere whose radius is about 0.4 of its atom's shortest bond.", "A label such as Sc1 counts that element's sites, in the structure's order.", "The values with spin–orbit coupling rest on a further run, with no atom moved and the spins started along c. All the others leave it out.", "The polarisation is averaged over about 0.1 eV."], "caution": "Some of these results are doubtful; see the notes after them.", "values": {"magnetic_order": "ferromagnetic", "kind_of_order_is_decided_in_this_method": false, "net_moment_μB_per_formula_unit": 0.52, "magnetisation_T": 0.037, "site_moments_μB": {"Sc1": 0.04, "Sc2": 0.06}, "spin_polarisation_at_fermi_level_percent": 6, "with_spin_orbit": {"net_spin_moment_μB_per_formula_unit": 0.41}, "without_it_on_the_same_k_points": {"net_spin_moment_μB_per_formula_unit": 0.49}, "list_of_orders": [{"order": "parallel spins", "energy_meV_per_magnetic_atom": 0}, {"order": "no moments", "energy_meV_per_magnetic_atom": 1.2}]}, "structure": {"cell": {"a": 7.239, "c": 12.362}, "sites": [["Sc", "4c", 0, 0, 0], ["Sc", "16l", 0.1592, 0.6592, 0.1478], ["Pd", "8h", 0.3632, 0.8632, 0], ["Au", "4a", 0, 0, 0.25]], "relaxed_in": "r²SCAN", "starting_structure": "a calculated one from the Alexandria database"}, "ground_state": {"method": "r²SCAN", "program": "dft", "energy_above_hull_meV_per_atom": 58}, "notes_on_the_results": {"notes": ["By their coarse meshes of k-points, the list's energies can be several meV off.", "The magnetic order is undecided, since the lowest states are too close to rank with confidence. One of them has no moments, and the values are for another. DFT often gives a metal weak moments that the real one lacks, so this one's may not be real.", "This is the lowest state found from eight collinear starts. The list's distances and energies, per Sc, are from rougher runs with fewer k-points, on the structure relaxed from parallel spins. With the full k-points, and relaxed only where that promised a gain, the best other state lies 1.3 meV per Sc higher."]}}